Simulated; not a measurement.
{"formula": "Sr2FeN2", "space_group": "C2/m", "property": "refractive index and optical absorption", "method": {"name": "r²SCAN by independent particles, moved to HSE06's gap, without excitons, local fields, phonons or spin–orbit coupling", "program": "dft", "known_error": "We have no test on magnets, and in our tests on 54 other crystals with direct gaps over 1.2 eV, it missed the refractive index measured below the gap by 3% on average."}, "notes": ["HSE06 can open a false gap in a magnetic chalcogenide, pnictide or intermetallic compound of V, Cr, Fe, Co or Ni that is really a metal, or make a real gap far too wide: in one of our tests three times the measured one.", "The onsets share the error of HSE06's gap. In our tests on 44 magnetic insulators of 3d metals, HSE06 missed the measured gap, mostly an edge of absorption, by 0.7 eV on average, and was usually too wide.", "The remaining notes are on the crystal's structure and ground state.", "r²SCAN can choose the wrong magnetic order, or give one to a crystal that really has none.", "r²SCAN puts the magnetic metals Cr, Fe and Co too low in energy beside many of their compounds, so this crystal's energy above the hull may be too high."], "caution": "Some of these results are doubtful; see the notes after them.", "structure": {"cell": {"a": 11.422, "b": 5.312, "c": 7.218, "beta": 123.26}, "sites": [["Sr", "4i", 0.0478, 0, 0.279], ["Sr", "4i", 0.3189, 0, 0.9066], ["Fe", "4i", 0.3738, 0, 0.3742], ["N", "4i", 0.1924, 0, 0.1182], ["N", "4i", 0.4808, 0, 0.6853]], "relaxed_in": "r²SCAN", "starting_structure": "a calculated one from the Alexandria database"}, "values": {"refractive_index_at_long_wavelengths": 2.61, "electronic_permittivity": 6.84, "refractive_index_at_589_nm": 3.05, "refractive_index_at_589_nm_by_polarisation": {"along b": 2.86, "at 21° from c": 3.07, "at 54° from a": 3.21}, "birefringence_at_long_wavelengths": 0.402, "birefringence_at_589_nm": 0.345, "abbe_number": null, "onset_of_direct_absorption_at_1_per_μm_eV": 1.7, "onset_above_band_gap_eV": 0.26, "onset_of_direct_absorption_at_10_per_μm_eV": 2.32, "direct_absorption_at_589_nm_per_μm": 5.4, "efficiency_of_an_ideal_solar_cell_0.5_μm_thick_by_direct_absorption_percent": 23.1}, "ground_state": {"method": "r²SCAN", "program": "dft", "energy_above_hull_meV_per_atom": 14, "magnetic_order": "antiferromagnetic"}, "notes_on_the_results": {"notes": ["Every transition is moved up by 0.89 eV, which makes the least direct gap 1.70 eV, as in HSE06. The band gap in HSE06 is 1.44 eV, and without phonons nothing is absorbed between the two.", "The transition across r²SCAN's least direct gap is weak: its Kane energy 2|p|²/m is 0.43 eV, as a mean over polarisations. The first transition at that point whose mean Kane energy is 1 eV or more lies 1.08 eV higher.", "Some polarisation reaches 1 per μm at 1.70 eV, and at 2.01 eV all of them do, a spread of 0.31 eV. The first polarisation lies nearly perpendicular to the bc plane and the last along b, 90° apart.", "Up to 9 eV, the mean ε₂, smoothed by 0.1 eV, has peaks of 6.3 at 3.1 eV and 8.1 at 4.4 eV.", "Light of 589 nm lies above the direct gap, so the index there is the real part of a complex one, which we haven't tested and which can change fast with the wavelength. The mean index rises by 0.3041 from 656 to 486 nm, for an Abbe number of 6.7, which doesn't count, since the crystal absorbs at or near those wavelengths.", "Sunlight (AM1.5G) offers 31.0 mA/cm² above the band gap of 1.44 eV, of which a film 500 nm thick on a mirror, with no reflection at its front, absorbs 22.1 by direct transitions. With only the radiative loss of a perfect absorber with that gap, a film's efficiency would be 23.1%. That is as uncertain as the absorption near the edge.", "The shift exceeds the gap that it corrects, so the strength of the absorption near the edge is uncertain. Where that absorption is strong, the index is uncertain too, even at long wavelengths. In a magnet one shift for all transitions is crude, and those within an ion's own shell, which colour many such crystals, are missing.", "The remaining notes are on the crystal's structure and ground state.", "Without a U, the gap in r²SCAN of a compound with moments on an open d shell can be several times too narrow."]}, "run_times": {"this_property": ["HSE06 single point with band energies (20 atoms, 24 k-points, bands at 6 k-points, spin-polarised): 56 s on 16 vCPUs (AMD EPYC).", "r²SCAN single point with independent-particle optics (20 atoms, 120 k-points, 225 bands, k·p interpolation between the k-points, spin-polarised): 2.0 min on 16 vCPUs (AMD EPYC).", "r²SCAN single point with independent-particle optics (20 atoms, 120 k-points, 1 k-point for the optics, 88 empty bands, spin-polarised): 58 s on 16 vCPUs (AMD EPYC).", "Together these used 62 vCPU-minutes."]}}